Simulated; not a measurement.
{"formula": "Sc3SeI4Cl3", "space_group": "P3m1", "property": "spin–orbit splittings at the band edges", "method": {"name": "r²SCAN with spin–orbit coupling", "program": "dft", "known_error": "In our tests on 11 semiconductors with no atom heavier than tellurium, r²SCAN's split-off energies were typically 5% under the measured ones (in Carrier and Wei, arXiv:cond-mat/0403409), while its gaps are usually too narrow, and its spin splittings have had only one test against measurement (Sakano et al., arXiv:1205.3005)."}, "notes": ["The bands, and so the gap, were made self-consistent with spin–orbit coupling, with no atom moved.", "Coordinates of k are in the reciprocal axes of the conventional cell.", "The remaining notes are on the crystal's structure and ground state.", "The gap of a halide in r²SCAN+rVV10 is typically 25 to 35% too narrow, by our tests.", "With spin–orbit coupling a gap in r²SCAN+rVV10 is usually too narrow, so it needn't be nearer the real one than the gap without."], "caution": "Some of these results are doubtful; see the notes after them.", "values": {"r²SCAN_gap_without_the_coupling_eV": 1.99, "r²SCAN_gap_with_the_coupling_eV": 1.75, "valence_top_at": "near k = (0, 0, 0.04)", "conduction_bottom_at": "near k = (0, 0, 0.04)", "valence_spin_splitting_meV": 5, "valence_spin_splitting_coefficient_α_eV_Å": 0.06, "conduction_spin_splitting_meV": 0}, "structure": {"cell": {"a": 7.921, "c": 6.487}, "sites": [["Sc", "3d", 0.1527, 0.8473, 0], ["Se", "1a", 0, 0, 0.2404], ["I", "1b", "1/3", "2/3", 0.7366], ["I", "3d", 0.5026, 0.4974, 0.2444], ["Cl", "3d", 0.8504, 0.1496, 0.7821]], "relaxed_in": "r²SCAN+rVV10", "starting_structure": "a calculated one from the Open Quantum Materials Database"}, "ground_state": {"method": "r²SCAN+rVV10", "program": "dft", "energy_above_hull_meV_per_atom": 43, "magnetic_order": "none"}, "notes_on_the_results": {"notes": ["Without the coupling, the valence edge at Γ has three levels within 534 meV. With it, the second pair of levels there lies 251 meV lower than the first, and the third 924 meV lower. The closest fit to one threefold level has a split-off energy of 632 meV. That doesn't count as a value, since levels so far apart may be unrelated, and fit by chance.", "Without the coupling, the conduction edge at Γ has three levels within 219 meV. With it, the second pair of levels there lies 2.9 meV higher than the first, and the third 220 meV higher. The closest fit to one threefold level has a split-off energy of 4.3 meV. That doesn't count as a value, since unrelated levels can fit so small an energy by chance.", "Spins at the valence edge: the band's two branches lie 5.2 meV apart. The edge lies 0.040 Å⁻¹ from Γ, where time reversal makes them meet, and 1.0 meV higher than the band there. Near Γ they part by 2αk, with a linear coefficient α of 0.06 eV Å along [0 0 1] and next to nothing across it. The two branches carry next to no spin.", "Spins at the conduction edge: the band's two branches lie within 1 meV of each other. At Γ the level is fourfold, or nearly, so no one linear coefficient describes it."]}, "run_times": {"this_property": ["r²SCAN single point, 2 runs (11 atoms): 22 s (36 k-points) and 34 s (150 k-points) on 4 vCPUs (Intel Xeon).", "r²SCAN single point with band energies, 2 runs (11 atoms, 36 k-points): 19 s (bands at 11 k-points) and 65 s (bands at 51 k-points) on 4 vCPUs (Intel Xeon).", "r²SCAN+SOC single point with band energies (11 atoms, 36 k-points, with a search for the band edges over many further k-points): 46 s on 16 vCPUs (Intel Xeon).", "Together these used 22 vCPU-minutes."]}}